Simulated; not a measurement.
{"formula": "LaAg2In3", "space_group": "Immm", "property": "orbital make-up of the electronic states", "method": {"name": "r²SCAN, with Löwdin's projections of the states", "program": "our DFT code", "known_error": "In our tests on 61 crystals, our DFT code and VASP agreed within 0.05 eV on a centre and 1 point on a share nine times in ten, but another choice of orbitals often changes a share by 10 to 60% of itself, and typically moves a centre by 0.1 eV, or by 0.3 for an early metal's d and 0.7 for a metal's p."}, "notes": ["Our DFT code projects the states on free atoms' orbitals, made orthogonal by Löwdin's method, and our own script averages over energy, so counts and shares are approximate.", "A shell's centre is the mean energy of the middle 80% of its filled states, over all its element's atoms, and its marks are the means around their 10% and 90% points. Its count includes its share of the bonds, so a formally empty shell has one too.", "Energies are from the Fermi level, and states are counted down to −12 eV, or −17 for La 5d, In 5s and In 5p. A shell may have gaps between its marks, so its centre is a mean and needn't be a level. Weight in a distant band can pull a mark far out, and the centre too.", "Densities of states are of both spins, and are converged to about 5%, except beside narrow peaks and in dips. Those at the Fermi level are averaged over about 0.1 eV, so beside a steep edge they take in its tail.", "The rest of the states lies in shells that aren't named, such as most elements' outer s, or in no orbital, as between the atoms. Most metals' empty p shells aren't projected on, so their neighbours' counts and shares take in part of that weight.", "The d shell of La is wide enough to take in part of the neighbours' states, so its weight in the filled states and at the Fermi level can be too high.", "The f shell of La is empty in the free atom, so its count is mixed in from other states, and its weight in the filled states and at the Fermi level depends much on the projection.", "These states are calculated without spin–orbit coupling, which would split In 5p."], "structure": {"cell": {"a": 4.723, "b": 8.355, "c": 14.851}, "sites": [["La", "4i", 0, 0, 0.3685], ["Ag", "4g", 0, 0.3374, 0], ["Ag", "4j", 0.5, 0, 0.1933], ["In", "4h", 0, 0.3361, 0.5], ["In", "8l", 0, 0.2001, 0.171]], "relaxed_in": "r²SCAN", "starting_structure": "a calculated one from the Alexandria database"}, "values": {"filled_shells": {"La 5d": {"electrons_per_atom": 2.3, "centre_eV": -2.19, "lower_mark_eV": -6.1, "upper_mark_eV": -0.3}, "La 4f": {"electrons_per_atom": 0.2, "centre_eV": -1.38, "lower_mark_eV": -4.9, "upper_mark_eV": -0.1}, "Ag 4d": {"electrons_per_atom": 9.7, "centre_eV": -5.18, "lower_mark_eV": -5.9, "upper_mark_eV": -4.3}, "In 5s": {"electrons_per_atom": 1.2, "centre_eV": -5.48, "lower_mark_eV": -7.8, "upper_mark_eV": -1.8}, "In 5p": {"electrons_per_atom": 2.1, "centre_eV": -2.66, "lower_mark_eV": -6.4, "upper_mark_eV": -0.5}}, "states_at_the_fermi_level_per_eV_per_atom": 0.43, "mean_states_per_eV_per_atom_in_ranges_from_the_fermi_level": {"−1.5 to 0 eV": 0.49, "−0.3 to 0 eV": 0.49, "0 to 0.3 eV": 0.34, "0 to 1.5 eV": 0.49}, "shares_at_the_fermi_level_percent": {"In 5p": 45, "La 5d": 32, "In 5s": 5, "La 4f": 4, "Ag 4d": 4, "the rest": 11}, "states_at_the_fermi_level_per_eV_per_atom_of_its_element": {"La 5d": 0.81, "La 4f": 0.1, "Ag 4d": 0.051, "In 5s": 0.042, "In 5p": 0.38}}, "ground_state": {"method": "r²SCAN", "program": "our DFT code", "energy_above_hull_meV_per_atom": 55, "magnetic_order": "none"}, "notes_on_the_results": {"notes": ["Within 1.5 eV of the Fermi level the density of states, per eV and atom and averaged over about 0.1 eV, is highest (0.71) at the upper end of that range. Within 1.5 eV of the Fermi level it is lowest (0.31) at +0.30 eV."]}, "run_times": {"this_property": ["Our DFT code, r²SCAN single point with density of states (12 atoms, 8×8×8 k-mesh, 15×15×15 k-mesh for the density of states): 61 s on 16 vCPUs (AMD EPYC)."]}}